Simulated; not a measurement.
{"formula": "Sr2CuF8", "space_group": "P-1", "property": "Bader charges", "method": {"name": "r²SCAN, with Bader's analysis of the density", "program": "our DFT code", "known_error": "In our tests on over 100 crystals, our DFT code's and VASP's mean charges of an element differed by 0.01 e in the median, and by about 0.3 e at most, in perchlorates, where our DFT code's match a calculation with all the electrons."}, "notes": ["Sites are numbered by element in the order of the structure's list, and are given only where an element's atoms differ by 0.05 e or more.", "A Bader charge is not an oxidation state: in a salt it's usually smaller, and in an alloy it also counts how the atoms share the space.", "Our own script averages the atoms' charges, and gives any maximum of the density on a bond between two like atoms of a non-metal or metalloid to those atoms.", "The remaining notes are on the crystal's structure and ground state.", "Where the moments lie on non-metals, the gap in r²SCAN can be far narrower than a hybrid functional's.", "r²SCAN can choose the wrong magnetic order, or give one to a crystal that really has none."], "caution": "The crystal's structure or ground state is in some doubt; see the notes after the results.", "values": {"mean_charges_e": {"Sr": 1.74, "Cu": 1.6, "F": -0.64}, "charges_of_unlike_sites_e": {"F1": -0.64, "F2": -0.83, "F3": -0.45, "F4": -0.62}, "mean_basin_volumes_Å3": {"Sr": 16.3, "Cu": 8.8, "F": 13.6}}, "structure": {"cell": {"a": 4.546, "b": 4.897, "c": 7.328, "alpha": 71.6, "beta": 76.77, "gamma": 82.43}, "sites": [["Sr", "2i", 0.3426, 0.4345, 0.3074], ["Cu", "1a", 0, 0, 0], ["F", "2i", 0.2304, 0.694, 0.962], ["F", "2i", 0.1874, 0.3838, 0.6692], ["F", "2i", 0.3093, 0.9198, 0.5055], ["F", "2i", 0.7576, -0.0401, 0.8575]], "relaxed_in": "r²SCAN", "starting_structure": "a calculated one from the Alexandria database"}, "ground_state": {"method": "r²SCAN", "program": "our DFT code", "energy_above_hull_meV_per_atom": 87, "magnetic_order": "ferromagnetic", "kind_of_order_is_decided_in_this_method": false}, "notes_on_the_results": {"notes": ["The remaining notes are on the crystal's structure and ground state.", "The crystal's relaxation moved far from the starting structure.", "Started from a learned potential's guess instead, DFT relaxes the crystal into another form, with space group P-1 and 12.85 Å³ per atom, which is 63 meV per atom lower, and which the energy above the hull doesn't count.", "The magnetic order is undecided, since the lowest states are too close to rank with confidence.", "The gap depends on the order: in r²SCAN and on the same k-points, another state, with opposed spins and no net moment, has a gap that is 0.06 eV wider."]}, "run_times": {"this_property": ["Our DFT code, r²SCAN single point with Bader charges (11 atoms, 320 k-points, spin-polarised): 54 s on 16 vCPUs (Intel Xeon)."]}}